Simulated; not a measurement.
{"material": "amorphous Hf₀.₆Mg₀.₄O₁.₆ on 4H-SiC", "family": "amorphous insulators on GaN and silicon carbide", "design": {"channel": "4H-SiC", "host": "Hf", "guest": "Mg", "share": 0.4, "nitrogen": 0}, "what": "one periodic stack of amorphous Hf₀.₆Mg₀.₄O₁.₆ and 4H-SiC(0001), with two interfaces", "formula": "Hf24Mg16C120H24O76Si120", "method": "Quenched from the melt with the learned potential PET-MAD, and partly relaxed in r²SCAN with the channel's inner planes held. The barriers use this stack's line-up, HSE06 edges for the channel, and dielectric-dependent PBE0 edges for the vibrating glass. The channel is two mirrored halves, whose backs are capped with hydrogen and face each other across a gap.", "check_against_measurements": {"summary": "Barriers for holes were compared with 18 photoemission values from three groups, mostly of simple oxides on GaN. A change of insulator within one group's values was 0.63 eV off, against 1.03 eV for predicting no change, but among the metal oxides alone it was hardly better than predicting no change. Barriers for electrons failed the same check (1.6 eV off, no better than no change), and oxynitrides, the interface's own dipole and the other properties are unchecked.", "properties": {"barrier for holes": {"bar": "missed, with an error in a change of 0.63 eV, where 0.5 was allowed and predicting no change gives 1.03", "least_change_taken_as_resolved": "0.65 eV"}}, "failed": {"barrier for electrons": "an error in a change of 1.63 eV, against a bar of 0.50 and 1.60 for predicting no change"}}, "known_limit": "Against 12 measured cases on GaN and SiC, ten of this method's conduction edges were within about 0.8 eV, as often high as low. MgO's was about 3 eV too low, and that of an oxide of Al and Ti 1.5 eV too high. So a change in the barrier for electrons between insulators was no better than predicting none.", "caveats": ["By our own rule, a cell is partly crystallised if its cations' strongest Bragg peak is over half a perfect crystal's. Glassy ones have 0.15 to 0.4 of it, and some lie between.", "The hybrid's gaps of these glasses can miss those of real films by about 2 eV either way. Silica's is 9.9 eV against a measured 8.9 (Afanas'ev and Stesmans, 2000), and MgO's barriers on GaN are 2.3 eV for holes and 0.1 for electrons, against a measured 1.2 and 2.8 (Supardan and colleagues, 2019)."], "against_photoemission": "This very pair wasn't compared. In the check's HfO₂ on 4H-SiC, the insulator's conduction edge over the channel's valence edge is 0.23 eV above one group's measured value, and the barrier for holes is 0.57 eV above one group's measured value. This design may miss by another amount.", "quench_ps": 13.8, "partly_crystallised": false, "strongest_bragg_peak_of_the_cations": 0.264, "barriers_ev": {"electrons": 0.819, "holes": 2.283}, "r2scan_gap_at_one_k_point_ev": 2.958, "largest_force_left_ev_angstrom": 0.086, "structure_from_learned_potential": {"lattice_angstrom": [[9.228, 5.328, 0.0], [-9.228, 5.328, 0.0], [0.0, 0.0, 43.898]], "sites_fractional": [["Si", 0.0015, 0.5039, 0.6256], ["Si", 0.1693, 0.8403, 0.6212], ["Si", 0.0004, 0.0014, 0.6245], ["Si", 0.1682, 0.3306, 0.6251], ["Si", 0.3278, 0.6661, 0.623], ["Si", 0.3378, 0.1699, 0.6253], ["Si", 0.4983, 0.4967, 0.6261], ["Si", 0.6686, 0.8313, 0.6244], ["Si", 0.5022, 0.9982, 0.6235], ["Si", 0.6676, 0.3301, 0.6257], ["Si", 0.8315, 0.6642, 0.6255], ["Si", 0.8356, 0.1667, 0.6239], ["C", 0.1641, 0.6683, 0.6092], ["C", 0.339, 0.0041, 0.6093], ["C", 0.1677, 0.1656, 0.61], ["C", 0.3327, 0.4993, 0.6111], ["C", 0.5002, 0.8306, 0.61], ["C", 0.5036, 0.3345, 0.6106], ["C", 0.6652, 0.6638, 0.6107], ["C", 0.8337, 0.9995, 0.6101], ["C", 0.6684, 0.1659, 0.6102], ["C", 0.8332, 0.4983, 0.6112], ["C", 0.9972, 0.8333, 0.6101], ["C", 0.0026, 0.3359, 0.6112], ["Si", 0.1657, 0.6664, 0.5664], ["Si", 0.3348, 0.0014, 0.5666], ["Si", 0.1668, 0.1664, 0.5671], ["Si", 0.3334, 0.4995, 0.5674], ["Si", 0.5001, 0.8327, 0.5668], ["Si", 0.5009, 0.3338, 0.5675], ["Si", 0.6661, 0.6657, 0.5674], ["Si", 0.8334, 0.9998, 0.5669], ["Si", 0.6668, 0.1668, 0.567], ["Si", 0.833, 0.4996, 0.5675], ["Si", 0.9988, 0.8333, 0.5669], ["Si", 0.0006, 0.3341, 0.5674], ["C", 0.1667, 0.5, 0.5527], ["C", 0.3333, 0.8333, 0.5527], ["C", 0.1667, 1.0, 0.5527], ["C", 0.3333, 0.3333, 0.5527], ["C", 0.5, 0.6667, 0.5527], ["C", 0.5, 0.1667, 0.5527], ["C", 0.6667, 0.5, 0.5527], ["C", 0.8333, 0.8333, 0.5527], ["C", 0.6667, 1.0, 0.5527], ["C", 0.8333, 0.3333, 0.5527], ["C", 0.0, 0.6667, 0.5527], ["C", 0.0, 0.1667, 0.5527], ["Si", 0.1667, 0.5, 0.5096], ["Si", 0.3333, 0.8333, 0.5096], ["Si", 0.1667, 1.0, 0.5096], ["Si", 0.3333, 0.3333, 0.5096], ["Si", 0.5, 0.6667, 0.5096], ["Si", 0.5, 0.1667, 0.5096], ["Si", 0.6667, 0.5, 0.5096], ["Si", 0.8333, 0.8333, 0.5096], ["Si", 0.6667, 1.0, 0.5096], ["Si", 0.8333, 0.3333, 0.5096], ["Si", 0.0, 0.6667, 0.5096], ["Si", 0.0, 0.1667, 0.5096], ["C", 0.1667, 0.6667, 0.4952], ["C", 0.3333, 0.0, 0.4952], ["C", 0.1667, 0.1667, 0.4952], ["C", 0.3333, 0.5, 0.4952], ["C", 0.5, 0.8333, 0.4952], ["C", 0.5, 0.3333, 0.4952], ["C", 0.6667, 0.6667, 0.4952], ["C", 0.8333, 0.0, 0.4952], ["C", 0.6667, 0.1667, 0.4952], ["C", 0.8333, 0.5, 0.4952], ["C", 0.0, 0.8333, 0.4952], ["C", 0.0, 0.3333, 0.4952], ["Si", 0.1667, 0.6667, 0.4522], ["Si", 0.3333, 0.0, 0.4522], ["Si", 0.1667, 0.1667, 0.4522], ["Si", 0.3333, 0.5, 0.4522], ["Si", 0.5, 0.8333, 0.4522], ["Si", 0.5, 0.3333, 0.4522], ["Si", 0.6667, 0.6667, 0.4522], ["Si", 0.8333, 0.0, 0.4522], ["Si", 0.6667, 0.1667, 0.4522], ["Si", 0.8333, 0.5, 0.4522], ["Si", 0.0, 0.8333, 0.4522], ["Si", 0.0, 0.3333, 0.4522], ["C", 1.0, 0.5, 0.438], ["C", 0.1667, 0.8333, 0.438], ["C", 0.0, 0.0, 0.438], ["C", 0.1667, 0.3333, 0.438], ["C", 0.3333, 0.6667, 0.438], ["C", 0.3333, 0.1667, 0.438], ["C", 0.5, 0.5, 0.438], ["C", 0.6667, 0.8333, 0.438], ["C", 0.5, 1.0, 0.438], ["C", 0.6667, 0.3333, 0.438], ["C", 0.8333, 0.6667, 0.438], ["C", 0.8333, 0.1667, 0.438], ["Si", 1.0, 0.5, 0.3948], ["Si", 0.1667, 0.8333, 0.3948], ["Si", 0.0, 0.0, 0.3948], ["Si", 0.1667, 0.3333, 0.3948], ["Si", 0.3333, 0.6667, 0.3948], ["Si", 0.3333, 0.1667, 0.3948], ["Si", 0.5, 0.5, 0.3948], ["Si", 0.6667, 0.8333, 0.3948], ["Si", 0.5, 1.0, 0.3948], ["Si", 0.6667, 0.3333, 0.3948], ["Si", 0.8333, 0.6667, 0.3948], ["Si", 0.8333, 0.1667, 0.3948], ["C", 0.1667, 0.6667, 0.3805], ["C", 0.3333, 0.0, 0.3805], ["C", 0.1667, 0.1667, 0.3805], ["C", 0.3333, 0.5, 0.3805], ["C", 0.5, 0.8333, 0.3805], ["C", 0.5, 0.3333, 0.3805], ["C", 0.6667, 0.6667, 0.3805], ["C", 0.8333, 0.0, 0.3805], ["C", 0.6667, 0.1667, 0.3805], ["C", 0.8333, 0.5, 0.3805], ["C", 0.0, 0.8333, 0.3805], ["C", 0.0, 0.3333, 0.3805], ["H", 0.1667, 0.6667, 0.3561], ["H", 0.3333, 0.0, 0.3561], ["H", 0.1667, 0.1667, 0.3561], ["H", 0.3333, 0.5, 0.3561], ["H", 0.5, 0.8333, 0.3561], ["H", 0.5, 0.3333, 0.3561], ["H", 0.6667, 0.6667, 0.3561], ["H", 0.8333, 0.0, 0.3561], ["H", 0.6667, 0.1667, 0.3561], ["H", 0.8333, 0.5, 0.3561], ["H", 0.0, 0.8333, 0.3561], ["H", 0.0, 0.3333, 0.3561], ["Si", 0.0021, 0.508, 0.9989], ["Si", 0.1665, 0.8408, 0.9984], ["Si", 0.9973, 0.0031, 0.9998], ["Si", 0.1661, 0.3381, 0.9998], ["Si", 0.3287, 0.673, 0.0014], ["Si", 0.3356, 0.1738, 0.9985], ["Si", 0.4975, 0.5051, 0.0015], ["Si", 0.6623, 0.8345, 0.9998], ["Si", 0.4992, 0.0053, 0.9997], ["Si", 0.6644, 0.3395, 0.9997], ["Si", 0.8321, 0.6703, 0.9987], ["Si", 0.8314, 0.1702, 0.9997], ["C", 0.1645, 0.6737, 0.0145], ["C", 0.3329, 0.0056, 0.0133], ["C", 0.1665, 0.17, 0.0134], ["C", 0.3308, 0.5052, 0.0145], ["C", 0.4988, 0.8376, 0.0143], ["C", 0.4985, 0.3382, 0.0145], ["C", 0.6661, 0.6708, 0.0141], ["C", 0.8297, 0.0019, 0.014], ["C", 0.6659, 0.172, 0.0137], ["C", 0.8332, 0.5041, 0.0136], ["C", 0.9989, 0.837, 0.0134], ["C", 0.9986, 0.3377, 0.0134], ["Si", 0.166, 0.668, 0.0574], ["Si", 0.333, 0.0009, 0.0568], ["Si", 0.1668, 0.167, 0.0569], ["Si", 0.3326, 0.5006, 0.0576], ["Si", 0.5001, 0.8342, 0.0574], ["Si", 0.4996, 0.3338, 0.0574], ["Si", 0.667, 0.6676, 0.0573], ["Si", 0.8325, 0.0001, 0.0572], ["Si", 0.6667, 0.1677, 0.0571], ["Si", 0.8335, 0.5007, 0.0569], ["Si", 1.0, 0.8338, 0.0569], ["Si", 0.9996, 0.3341, 0.057], ["C", 0.1667, 0.5, 0.0716], ["C", 0.3333, 0.8333, 0.0716], ["C", 0.1667, 1.0, 0.0716], ["C", 0.3333, 0.3333, 0.0716], ["C", 0.5, 0.6667, 0.0716], ["C", 0.5, 0.1667, 0.0716], ["C", 0.6667, 0.5, 0.0716], ["C", 0.8333, 0.8333, 0.0716], ["C", 0.6667, 1.0, 0.0716], ["C", 0.8333, 0.3333, 0.0716], ["C", 0.0, 0.6667, 0.0716], ["C", 0.0, 0.1667, 0.0716], ["Si", 0.1667, 0.5, 0.1147], ["Si", 0.3333, 0.8333, 0.1147], ["Si", 0.1667, 1.0, 0.1147], ["Si", 0.3333, 0.3333, 0.1147], ["Si", 0.5, 0.6667, 0.1147], ["Si", 0.5, 0.1667, 0.1147], ["Si", 0.6667, 0.5, 0.1147], ["Si", 0.8333, 0.8333, 0.1147], ["Si", 0.6667, 1.0, 0.1147], ["Si", 0.8333, 0.3333, 0.1147], ["Si", 0.0, 0.6667, 0.1147], ["Si", 0.0, 0.1667, 0.1147], ["C", 0.1667, 0.6667, 0.1291], ["C", 0.3333, 0.0, 0.1291], ["C", 0.1667, 0.1667, 0.1291], ["C", 0.3333, 0.5, 0.1291], ["C", 0.5, 0.8333, 0.1291], ["C", 0.5, 0.3333, 0.1291], ["C", 0.6667, 0.6667, 0.1291], ["C", 0.8333, 0.0, 0.1291], ["C", 0.6667, 0.1667, 0.1291], ["C", 0.8333, 0.5, 0.1291], ["C", 0.0, 0.8333, 0.1291], ["C", 0.0, 0.3333, 0.1291], ["Si", 0.1667, 0.6667, 0.1721], ["Si", 0.3333, 0.0, 0.1721], ["Si", 0.1667, 0.1667, 0.1721], ["Si", 0.3333, 0.5, 0.1721], ["Si", 0.5, 0.8333, 0.1721], ["Si", 0.5, 0.3333, 0.1721], ["Si", 0.6667, 0.6667, 0.1721], ["Si", 0.8333, 0.0, 0.1721], ["Si", 0.6667, 0.1667, 0.1721], ["Si", 0.8333, 0.5, 0.1721], ["Si", 0.0, 0.8333, 0.1721], ["Si", 0.0, 0.3333, 0.1721], ["C", 1.0, 0.5, 0.1863], ["C", 0.1667, 0.8333, 0.1863], ["C", 0.0, 0.0, 0.1863], ["C", 0.1667, 0.3333, 0.1863], ["C", 0.3333, 0.6667, 0.1863], ["C", 0.3333, 0.1667, 0.1863], ["C", 0.5, 0.5, 0.1863], ["C", 0.6667, 0.8333, 0.1863], ["C", 0.5, 1.0, 0.1863], ["C", 0.6667, 0.3333, 0.1863], ["C", 0.8333, 0.6667, 0.1863], ["C", 0.8333, 0.1667, 0.1863], ["Si", 1.0, 0.5, 0.2294], ["Si", 0.1667, 0.8333, 0.2294], ["Si", 0.0, 0.0, 0.2294], ["Si", 0.1667, 0.3333, 0.2294], ["Si", 0.3333, 0.6667, 0.2294], ["Si", 0.3333, 0.1667, 0.2294], ["Si", 0.5, 0.5, 0.2294], ["Si", 0.6667, 0.8333, 0.2294], ["Si", 0.5, 1.0, 0.2294], ["Si", 0.6667, 0.3333, 0.2294], ["Si", 0.8333, 0.6667, 0.2294], ["Si", 0.8333, 0.1667, 0.2294], ["C", 0.1667, 0.6667, 0.2438], ["C", 0.3333, 0.0, 0.2438], ["C", 0.1667, 0.1667, 0.2438], ["C", 0.3333, 0.5, 0.2438], ["C", 0.5, 0.8333, 0.2438], ["C", 0.5, 0.3333, 0.2438], ["C", 0.6667, 0.6667, 0.2438], ["C", 0.8333, 0.0, 0.2438], ["C", 0.6667, 0.1667, 0.2438], ["C", 0.8333, 0.5, 0.2438], ["C", 0.0, 0.8333, 0.2438], ["C", 0.0, 0.3333, 0.2438], ["H", 0.1667, 0.6667, 0.2682], ["H", 0.3333, 0.0, 0.2682], ["H", 0.1667, 0.1667, 0.2682], ["H", 0.3333, 0.5, 0.2682], ["H", 0.5, 0.8333, 0.2682], ["H", 0.5, 0.3333, 0.2682], ["H", 0.6667, 0.6667, 0.2682], ["H", 0.8333, 0.0, 0.2682], ["H", 0.6667, 0.1667, 0.2682], ["H", 0.8333, 0.5, 0.2682], ["H", 0.0, 0.8333, 0.2682], ["H", 0.0, 0.3333, 0.2682], ["O", 0.8397, 0.1672, 0.6615], ["O", 0.3221, 0.4464, 0.747], ["O", 0.1824, 0.0208, 0.8441], ["O", 0.7481, 0.671, 0.7226], ["O", 0.8083, 0.7576, 0.8977], ["O", 0.091, 0.5359, 0.8408], ["Mg", 0.8517, 0.8225, 0.6902], ["Hf", 0.5071, 0.3654, 0.9319], ["O", 0.8343, 0.2055, 0.716], ["Hf", 0.6479, 0.1437, 0.6927], ["O", 0.5068, 0.3982, 0.7225], ["O", 0.8286, 0.6705, 0.9615], ["Hf", 0.0205, 0.1832, 0.9346], ["O", 0.5106, 0.1347, 0.7237], ["O", 0.3214, 0.6794, 0.9638], ["O", 0.6243, 0.7993, 0.7695], ["O", 0.0078, 0.5546, 0.7827], ["Hf", 0.6513, 0.01, 0.933], ["O", 0.4859, 0.0412, 0.7829], ["Mg", 0.0663, 0.9901, 0.745], ["Mg", 0.2674, 0.3059, 0.78], ["O", 0.1032, 0.3441, 0.786], ["O", 0.4897, 0.4821, 0.6636], ["Hf", 0.3529, 0.0896, 0.8133], ["Mg", 0.4646, 0.9162, 0.8742], ["Hf", 0.6286, 0.7819, 0.8168], ["O", 0.2926, 0.8804, 0.904], ["Mg", 0.1819, 0.0227, 0.6836], ["O", 0.6706, 0.829, 0.6622], ["O", 0.5339, 0.8251, 0.9077], ["Hf", 0.5946, 0.303, 0.7514], ["O", 0.4903, 0.5092, 0.9639], ["O", 0.056, 0.8323, 0.7113], ["O", 0.617, 0.6208, 0.8453], ["O", 0.7162, 0.3157, 0.7916], ["O", 0.2221, 0.8628, 0.8088], ["O", 0.3262, 0.8045, 0.7118], ["O", 0.9043, 0.9899, 0.7211], ["O", 0.9859, 0.0032, 0.9624], ["Mg", 0.2711, 0.0344, 0.9275], ["Mg", 0.4342, 0.5777, 0.8678], ["Hf", 0.1498, 0.4908, 0.7545], ["O", 0.6964, 0.5329, 0.7736], ["O", 0.0119, 0.527, 0.9618], ["O", 0.5159, 0.9906, 0.6613], ["Mg", 0.8398, 0.5039, 0.9408], ["O", 0.8295, 0.1592, 0.9617], ["Hf", 0.8421, 0.1183, 0.872], ["O", 0.8409, 0.8762, 0.8171], ["O", 0.4149, 0.7363, 0.8397], ["O", 0.8356, 0.2611, 0.8397], ["O", 0.8, 0.0886, 0.7849], ["O", 0.012, 0.5244, 0.6635], ["Hf", 0.8945, 0.4624, 0.8208], ["Hf", 0.224, 0.2022, 0.8689], ["O", 0.509, 0.0083, 0.9625], ["O", 0.9978, 0.0045, 0.6628], ["Mg", 0.6653, 0.4924, 0.6889], ["Hf", 0.241, 0.6916, 0.8139], ["O", 0.3529, 0.1882, 0.961], ["Hf", 0.5717, 0.4483, 0.816], ["O", 0.7655, 0.4215, 0.7222], ["O", 0.409, 0.2123, 0.8995], ["O", 0.0138, 0.1373, 0.8501], ["O", 0.823, 0.659, 0.6627], ["O", 0.4071, 0.2815, 0.8384], ["O", 0.4958, 0.0857, 0.8428], ["Hf", 0.4497, 0.6479, 0.9337], ["O", 0.3119, 0.6761, 0.6603], ["Mg", 0.4303, 0.9028, 0.7487], ["O", 0.934, 0.6727, 0.8361], ["Mg", 0.9861, 0.1489, 0.8053], ["O", 0.7107, 0.427, 0.8462], ["O", 0.177, 0.8625, 0.6581], ["O", 0.1695, 0.3184, 0.6625], ["Mg", 0.8349, 0.836, 0.9375], ["O", 0.2662, 0.596, 0.9077], ["O", 0.8317, 0.0142, 0.913], ["Hf", 0.3274, 0.3865, 0.7004], ["O", 0.3034, 0.6871, 0.7713], ["O", 0.1111, 0.3821, 0.7125], ["O", 0.6721, 0.3186, 0.6638], ["O", 0.0433, 0.5817, 0.726], ["O", 0.1742, 0.8505, 0.9607], ["Mg", 0.5877, 0.2508, 0.8756], ["O", 0.1832, 0.1698, 0.7134], ["Hf", 0.1737, 0.7034, 0.9285], ["Mg", 0.7555, 0.9873, 0.7469], ["O", 0.6911, 0.4324, 0.9063], ["O", 0.6016, 0.9499, 0.7179], ["O", 0.4776, 0.513, 0.9071], ["O", 0.9847, 0.6132, 0.9046], ["O", 0.4375, 0.2745, 0.7828], ["Hf", 0.1448, 0.7173, 0.6901], ["O", 0.6504, 0.8255, 0.961], ["O", 0.1622, 0.3353, 0.9626], ["O", 0.1408, 0.1239, 0.9105], ["O", 0.6719, 0.9682, 0.8422], ["O", 0.3396, 0.1736, 0.6618], ["Hf", 0.4913, 0.7926, 0.6873], ["O", 0.6595, 0.3521, 0.9623], ["O", 0.9819, 0.2874, 0.9], ["O", 0.1362, 0.088, 0.7877], ["O", 0.6499, 0.1137, 0.8951], ["O", 0.2571, 0.3983, 0.8626], ["Hf", 0.8218, 0.6104, 0.8785], ["Mg", 0.124, 0.4564, 0.8782], ["Hf", 0.0208, 0.8705, 0.8155], ["O", 0.9835, 0.8115, 0.7711], ["Hf", 0.5535, 0.599, 0.7506], ["O", 0.4795, 0.5544, 0.7962], ["Mg", 0.9284, 0.4086, 0.7013], ["Hf", 0.9915, 0.1704, 0.6947], ["O", 0.4669, 0.6253, 0.71], ["Hf", 0.667, 0.1182, 0.8104], ["Hf", 0.8956, 0.6351, 0.7461]]}, "structure_after_r2scan": {"lattice_angstrom": [[9.228, 5.328, 0.0], [-9.228, 5.328, 0.0], [0.0, 0.0, 43.898]], "sites_fractional": [["Si", 0.0026, 0.502, 0.6253], ["Si", 0.1708, 0.8374, 0.6219], ["Si", 0.002, 0.9989, 0.6247], ["Si", 0.1686, 0.328, 0.6249], ["Si", 0.3286, 0.6638, 0.6231], ["Si", 0.3377, 0.1685, 0.6256], ["Si", 0.4999, 0.4952, 0.6255], ["Si", 0.6702, 0.8294, 0.6244], ["Si", 0.5034, 0.9961, 0.6238], ["Si", 0.6681, 0.3273, 0.6253], ["Si", 0.8321, 0.6609, 0.6253], ["Si", 0.8374, 0.166, 0.6243], ["C", 0.1655, 0.6668, 0.6092], ["C", 0.3395, 0.0026, 0.6098], ["C", 0.1682, 0.1635, 0.61], ["C", 0.3334, 0.4975, 0.6111], ["C", 0.5011, 0.8288, 0.6102], ["C", 0.5037, 0.3322, 0.6105], ["C", 0.6666, 0.6626, 0.6105], ["C", 0.8353, 0.9985, 0.6105], ["C", 0.6694, 0.1635, 0.6103], ["C", 0.8338, 0.4959, 0.6109], ["C", 0.999, 0.8311, 0.6105], ["C", 0.0036, 0.3342, 0.6112], ["Si", 0.1659, 0.6663, 0.5665], ["Si", 0.335, 0.0013, 0.5669], ["Si", 0.1668, 0.1659, 0.5672], ["Si", 0.3334, 0.4993, 0.5674], ["Si", 0.5002, 0.8324, 0.5669], ["Si", 0.5008, 0.3332, 0.5674], ["Si", 0.6663, 0.6655, 0.5673], ["Si", 0.8337, 0.9997, 0.5672], ["Si", 0.667, 0.1663, 0.5671], ["Si", 0.8331, 0.4991, 0.5675], ["Si", 0.9992, 0.8329, 0.5671], ["Si", 0.0007, 0.3337, 0.5675], ["C", 0.1667, 0.5, 0.5527], ["C", 0.3333, 0.8333, 0.5527], ["C", 0.1667, 1.0, 0.5527], ["C", 0.3333, 0.3333, 0.5527], ["C", 0.5, 0.6667, 0.5527], ["C", 0.5, 0.1667, 0.5527], ["C", 0.6667, 0.5, 0.5527], ["C", 0.8333, 0.8333, 0.5527], ["C", 0.6667, 1.0, 0.5527], ["C", 0.8333, 0.3333, 0.5527], ["C", 0.0, 0.6667, 0.5527], ["C", 0.0, 0.1667, 0.5527], ["Si", 0.1667, 0.5, 0.5096], ["Si", 0.3333, 0.8333, 0.5096], ["Si", 0.1667, 1.0, 0.5096], ["Si", 0.3333, 0.3333, 0.5096], ["Si", 0.5, 0.6667, 0.5096], ["Si", 0.5, 0.1667, 0.5096], ["Si", 0.6667, 0.5, 0.5096], ["Si", 0.8333, 0.8333, 0.5096], ["Si", 0.6667, 1.0, 0.5096], ["Si", 0.8333, 0.3333, 0.5096], ["Si", 0.0, 0.6667, 0.5096], ["Si", 0.0, 0.1667, 0.5096], ["C", 0.1667, 0.6667, 0.4952], ["C", 0.3333, 0.0, 0.4952], ["C", 0.1667, 0.1667, 0.4952], ["C", 0.3333, 0.5, 0.4952], ["C", 0.5, 0.8333, 0.4952], ["C", 0.5, 0.3333, 0.4952], ["C", 0.6667, 0.6667, 0.4952], ["C", 0.8333, 0.0, 0.4952], ["C", 0.6667, 0.1667, 0.4952], ["C", 0.8333, 0.5, 0.4952], ["C", 0.0, 0.8333, 0.4952], ["C", 0.0, 0.3333, 0.4952], ["Si", 0.1667, 0.6667, 0.4522], ["Si", 0.3333, 0.0, 0.4522], ["Si", 0.1667, 0.1667, 0.4522], ["Si", 0.3333, 0.5, 0.4522], ["Si", 0.5, 0.8333, 0.4522], ["Si", 0.5, 0.3333, 0.4522], ["Si", 0.6667, 0.6667, 0.4522], ["Si", 0.8333, 0.0, 0.4522], ["Si", 0.6667, 0.1667, 0.4522], ["Si", 0.8333, 0.5, 0.4522], ["Si", 0.0, 0.8333, 0.4522], ["Si", 0.0, 0.3333, 0.4522], ["C", 1.0, 0.5, 0.438], ["C", 0.1667, 0.8333, 0.438], ["C", 0.0, 0.0, 0.438], ["C", 0.1667, 0.3333, 0.438], ["C", 0.3333, 0.6667, 0.438], ["C", 0.3333, 0.1667, 0.438], ["C", 0.5, 0.5, 0.438], ["C", 0.6667, 0.8333, 0.438], ["C", 0.5, 1.0, 0.438], ["C", 0.6667, 0.3333, 0.438], ["C", 0.8333, 0.6667, 0.438], ["C", 0.8333, 0.1667, 0.438], ["Si", 1.0, 0.5, 0.3948], ["Si", 0.1667, 0.8333, 0.3948], ["Si", 0.0, 0.0, 0.3948], ["Si", 0.1667, 0.3333, 0.3948], ["Si", 0.3333, 0.6667, 0.3948], ["Si", 0.3333, 0.1667, 0.3948], ["Si", 0.5, 0.5, 0.3948], ["Si", 0.6667, 0.8333, 0.3948], ["Si", 0.5, 1.0, 0.3948], ["Si", 0.6667, 0.3333, 0.3948], ["Si", 0.8333, 0.6667, 0.3948], ["Si", 0.8333, 0.1667, 0.3948], ["C", 0.1667, 0.6667, 0.3805], ["C", 0.3333, 0.0, 0.3805], ["C", 0.1667, 0.1667, 0.3805], ["C", 0.3333, 0.5, 0.3805], ["C", 0.5, 0.8333, 0.3805], ["C", 0.5, 0.3333, 0.3805], ["C", 0.6667, 0.6667, 0.3805], ["C", 0.8333, 0.0, 0.3805], ["C", 0.6667, 0.1667, 0.3805], ["C", 0.8333, 0.5, 0.3805], ["C", 0.0, 0.8333, 0.3805], ["C", 0.0, 0.3333, 0.3805], ["H", 0.1667, 0.6667, 0.3561], ["H", 0.3333, 0.0, 0.3561], ["H", 0.1667, 0.1667, 0.3561], ["H", 0.3333, 0.5, 0.3561], ["H", 0.5, 0.8333, 0.3561], ["H", 0.5, 0.3333, 0.3561], ["H", 0.6667, 0.6667, 0.3561], ["H", 0.8333, 0.0, 0.3561], ["H", 0.6667, 0.1667, 0.3561], ["H", 0.8333, 0.5, 0.3561], ["H", 0.0, 0.8333, 0.3561], ["H", 0.0, 0.3333, 0.3561], ["Si", 0.0011, 0.5048, 0.9992], ["Si", 0.1657, 0.8371, 0.9986], ["Si", 0.9967, 0.9997, 1.0], ["Si", 0.1651, 0.3347, 0.9997], ["Si", 0.3284, 0.6698, 0.0014], ["Si", 0.3345, 0.1702, 0.9988], ["Si", 0.497, 0.5017, 0.0014], ["Si", 0.6618, 0.8313, 0.9999], ["Si", 0.4989, 0.0023, 0.9998], ["Si", 0.6637, 0.3364, 1.0], ["Si", 0.8315, 0.6675, 0.9988], ["Si", 0.8312, 0.1671, 0.9996], ["C", 0.1642, 0.6706, 0.0146], ["C", 0.3325, 0.0026, 0.0133], ["C", 0.1658, 0.1673, 0.0134], ["C", 0.3303, 0.5022, 0.0144], ["C", 0.4981, 0.8349, 0.0143], ["C", 0.4978, 0.3353, 0.0146], ["C", 0.6654, 0.6678, 0.0142], ["C", 0.8295, 0.9994, 0.014], ["C", 0.6658, 0.1695, 0.0136], ["C", 0.8325, 0.5015, 0.0137], ["C", 0.9986, 0.8343, 0.0135], ["C", 0.9982, 0.3351, 0.0134], ["Si", 0.1659, 0.6675, 0.0573], ["Si", 0.3329, 0.0003, 0.0568], ["Si", 0.1667, 0.1665, 0.0569], ["Si", 0.3324, 0.5001, 0.0574], ["Si", 0.4999, 0.8337, 0.0573], ["Si", 0.4995, 0.3333, 0.0574], ["Si", 0.6668, 0.667, 0.0573], ["Si", 0.8324, 0.9996, 0.0571], ["Si", 0.6667, 0.1673, 0.057], ["Si", 0.8333, 0.5003, 0.0569], ["Si", 0.9999, 0.8333, 0.0568], ["Si", 0.9994, 0.3336, 0.0569], ["C", 0.1667, 0.5, 0.0716], ["C", 0.3333, 0.8333, 0.0716], ["C", 0.1667, 1.0, 0.0716], ["C", 0.3333, 0.3333, 0.0716], ["C", 0.5, 0.6667, 0.0716], ["C", 0.5, 0.1667, 0.0716], ["C", 0.6667, 0.5, 0.0716], ["C", 0.8333, 0.8333, 0.0716], ["C", 0.6667, 1.0, 0.0716], ["C", 0.8333, 0.3333, 0.0716], ["C", 0.0, 0.6667, 0.0716], ["C", 0.0, 0.1667, 0.0716], ["Si", 0.1667, 0.5, 0.1147], ["Si", 0.3333, 0.8333, 0.1147], ["Si", 0.1667, 1.0, 0.1147], ["Si", 0.3333, 0.3333, 0.1147], ["Si", 0.5, 0.6667, 0.1147], ["Si", 0.5, 0.1667, 0.1147], ["Si", 0.6667, 0.5, 0.1147], ["Si", 0.8333, 0.8333, 0.1147], ["Si", 0.6667, 1.0, 0.1147], ["Si", 0.8333, 0.3333, 0.1147], ["Si", 0.0, 0.6667, 0.1147], ["Si", 0.0, 0.1667, 0.1147], ["C", 0.1667, 0.6667, 0.1291], ["C", 0.3333, 0.0, 0.1291], ["C", 0.1667, 0.1667, 0.1291], ["C", 0.3333, 0.5, 0.1291], ["C", 0.5, 0.8333, 0.1291], ["C", 0.5, 0.3333, 0.1291], ["C", 0.6667, 0.6667, 0.1291], ["C", 0.8333, 0.0, 0.1291], ["C", 0.6667, 0.1667, 0.1291], ["C", 0.8333, 0.5, 0.1291], ["C", 0.0, 0.8333, 0.1291], ["C", 0.0, 0.3333, 0.1291], ["Si", 0.1667, 0.6667, 0.1721], ["Si", 0.3333, 0.0, 0.1721], ["Si", 0.1667, 0.1667, 0.1721], ["Si", 0.3333, 0.5, 0.1721], ["Si", 0.5, 0.8333, 0.1721], ["Si", 0.5, 0.3333, 0.1721], ["Si", 0.6667, 0.6667, 0.1721], ["Si", 0.8333, 0.0, 0.1721], ["Si", 0.6667, 0.1667, 0.1721], ["Si", 0.8333, 0.5, 0.1721], ["Si", 0.0, 0.8333, 0.1721], ["Si", 0.0, 0.3333, 0.1721], ["C", 1.0, 0.5, 0.1863], ["C", 0.1667, 0.8333, 0.1863], ["C", 0.0, 0.0, 0.1863], ["C", 0.1667, 0.3333, 0.1863], ["C", 0.3333, 0.6667, 0.1863], ["C", 0.3333, 0.1667, 0.1863], ["C", 0.5, 0.5, 0.1863], ["C", 0.6667, 0.8333, 0.1863], ["C", 0.5, 1.0, 0.1863], ["C", 0.6667, 0.3333, 0.1863], ["C", 0.8333, 0.6667, 0.1863], ["C", 0.8333, 0.1667, 0.1863], ["Si", 1.0, 0.5, 0.2294], ["Si", 0.1667, 0.8333, 0.2294], ["Si", 0.0, 0.0, 0.2294], ["Si", 0.1667, 0.3333, 0.2294], ["Si", 0.3333, 0.6667, 0.2294], ["Si", 0.3333, 0.1667, 0.2294], ["Si", 0.5, 0.5, 0.2294], ["Si", 0.6667, 0.8333, 0.2294], ["Si", 0.5, 1.0, 0.2294], ["Si", 0.6667, 0.3333, 0.2294], ["Si", 0.8333, 0.6667, 0.2294], ["Si", 0.8333, 0.1667, 0.2294], ["C", 0.1667, 0.6667, 0.2438], ["C", 0.3333, 0.0, 0.2438], ["C", 0.1667, 0.1667, 0.2438], ["C", 0.3333, 0.5, 0.2438], ["C", 0.5, 0.8333, 0.2438], ["C", 0.5, 0.3333, 0.2438], ["C", 0.6667, 0.6667, 0.2438], ["C", 0.8333, 0.0, 0.2438], ["C", 0.6667, 0.1667, 0.2438], ["C", 0.8333, 0.5, 0.2438], ["C", 0.0, 0.8333, 0.2438], ["C", 0.0, 0.3333, 0.2438], ["H", 0.1667, 0.6667, 0.2682], ["H", 0.3333, 0.0, 0.2682], ["H", 0.1667, 0.1667, 0.2682], ["H", 0.3333, 0.5, 0.2682], ["H", 0.5, 0.8333, 0.2682], ["H", 0.5, 0.3333, 0.2682], ["H", 0.6667, 0.6667, 0.2682], ["H", 0.8333, 0.0, 0.2682], ["H", 0.6667, 0.1667, 0.2682], ["H", 0.8333, 0.5, 0.2682], ["H", 0.0, 0.8333, 0.2682], ["H", 0.0, 0.3333, 0.2682], ["O", 0.8456, 0.1704, 0.6622], ["O", 0.3261, 0.4362, 0.7462], ["O", 0.1777, 0.0016, 0.8428], ["O", 0.7509, 0.654, 0.7222], ["O", 0.8103, 0.7508, 0.8968], ["O", 0.086, 0.5114, 0.841], ["Mg", 0.8527, 0.8104, 0.6899], ["Hf", 0.5036, 0.355, 0.9322], ["O", 0.8383, 0.1903, 0.7172], ["Hf", 0.6504, 0.1387, 0.6931], ["O", 0.5067, 0.3869, 0.7214], ["O", 0.828, 0.6663, 0.9616], ["Hf", 0.0197, 0.1742, 0.9347], ["O", 0.5034, 0.1251, 0.7213], ["O", 0.3202, 0.6735, 0.9638], ["O", 0.6084, 0.7893, 0.7679], ["O", 0.991, 0.507, 0.7818], ["Hf", 0.6505, 0.0007, 0.9336], ["O", 0.4804, 0.0108, 0.7826], ["Mg", 0.05, 0.9445, 0.7448], ["Mg", 0.2422, 0.2446, 0.7658], ["O", 0.096, 0.2977, 0.7809], ["O", 0.4926, 0.4803, 0.6629], ["Hf", 0.3483, 0.0659, 0.8123], ["Mg", 0.4621, 0.9049, 0.8756], ["Hf", 0.6302, 0.7631, 0.8163], ["O", 0.2901, 0.8697, 0.9047], ["Mg", 0.1891, 0.0158, 0.6848], ["O", 0.6732, 0.8252, 0.6622], ["O", 0.5316, 0.815, 0.9082], ["Hf", 0.5845, 0.2829, 0.7505], ["O", 0.489, 0.5022, 0.9638], ["O", 0.0616, 0.8237, 0.7108], ["O", 0.6229, 0.6029, 0.8452], ["O", 0.6935, 0.2922, 0.7935], ["O", 0.2197, 0.836, 0.8102], ["O", 0.3273, 0.7842, 0.7143], ["O", 0.9047, 0.9732, 0.7214], ["O", 0.9852, 0.9971, 0.9626], ["Mg", 0.2682, 0.0237, 0.9284], ["Mg", 0.4391, 0.5579, 0.8669], ["Hf", 0.1405, 0.4619, 0.7548], ["O", 0.6886, 0.5066, 0.7718], ["O", 0.0091, 0.5222, 0.962], ["O", 0.5185, 0.9867, 0.6616], ["Mg", 0.837, 0.4997, 0.9409], ["O", 0.8294, 0.154, 0.9616], ["Hf", 0.84, 0.1002, 0.872], ["O", 0.8425, 0.8589, 0.8139], ["O", 0.4161, 0.713, 0.8402], ["O", 0.8272, 0.2402, 0.84], ["O", 0.7964, 0.0715, 0.7852], ["O", 0.0142, 0.5204, 0.663], ["Hf", 0.8873, 0.4381, 0.8216], ["Hf", 0.2217, 0.1828, 0.8683], ["O", 0.509, 0.0038, 0.9625], ["O", 0.0014, 0.9997, 0.6632], ["Mg", 0.6656, 0.481, 0.6876], ["Hf", 0.241, 0.6669, 0.8158], ["O", 0.3505, 0.1815, 0.9612], ["Hf", 0.5673, 0.4229, 0.8149], ["O", 0.7601, 0.3929, 0.7211], ["O", 0.406, 0.1997, 0.8997], ["O", 0.0104, 0.1187, 0.8497], ["O", 0.8222, 0.6512, 0.6623], ["O", 0.4064, 0.2583, 0.8378], ["O", 0.4895, 0.0624, 0.8428], ["Hf", 0.4446, 0.6373, 0.9336], ["O", 0.3131, 0.6721, 0.6605], ["Mg", 0.4391, 0.8493, 0.7528], ["O", 0.9299, 0.6492, 0.8361], ["Mg", 0.9821, 0.1152, 0.8043], ["O", 0.7047, 0.4077, 0.8466], ["O", 0.1823, 0.8554, 0.6589], ["O", 0.1701, 0.3124, 0.6623], ["Mg", 0.8344, 0.8286, 0.937], ["O", 0.2596, 0.5825, 0.9085], ["O", 0.83, 0.0027, 0.9136], ["Hf", 0.3312, 0.3811, 0.6985], ["O", 0.2942, 0.6525, 0.7736], ["O", 0.1135, 0.3709, 0.7116], ["O", 0.6713, 0.3133, 0.6632], ["O", 0.0408, 0.5642, 0.7254], ["O", 0.172, 0.8427, 0.9609], ["Mg", 0.5819, 0.2337, 0.8754], ["O", 0.1873, 0.164, 0.716], ["Hf", 0.1681, 0.6921, 0.9288], ["Mg", 0.7584, 0.985, 0.7457], ["O", 0.6871, 0.4231, 0.9064], ["O", 0.6031, 0.9433, 0.7172], ["O", 0.4747, 0.5023, 0.9073], ["O", 0.98, 0.6058, 0.9047], ["O", 0.423, 0.2489, 0.7808], ["Hf", 0.1504, 0.7075, 0.6909], ["O", 0.6497, 0.8208, 0.9613], ["O", 0.1599, 0.3285, 0.9624], ["O", 0.138, 0.112, 0.9102], ["O", 0.6719, 0.9481, 0.842], ["O", 0.3373, 0.1745, 0.6624], ["Hf", 0.4937, 0.7867, 0.6871], ["O", 0.6581, 0.3479, 0.9626], ["O", 0.9789, 0.2726, 0.8993], ["O", 0.1296, 0.047, 0.7852], ["O", 0.6476, 0.1001, 0.895], ["O", 0.2589, 0.3804, 0.8629], ["Hf", 0.8143, 0.5969, 0.8782], ["Mg", 0.1271, 0.4396, 0.8786], ["Hf", 0.0192, 0.8437, 0.8149], ["O", 0.9789, 0.7707, 0.7717], ["Hf", 0.552, 0.5842, 0.75], ["O", 0.4958, 0.5497, 0.7961], ["Mg", 0.9328, 0.394, 0.6992], ["Hf", 0.9936, 0.1574, 0.6952], ["O", 0.4728, 0.6188, 0.7093], ["Hf", 0.6603, 0.0952, 0.8105], ["Hf", 0.8846, 0.6006, 0.7457]]}, "definitions": "The barrier for holes is the channel's valence edge less the insulator's, and that for electrons is the insulator's conduction edge less the channel's. By our own rule, the glass's valence edge passes over one filled level for every 20 anions, which in oxides usually puts it 0.2 to 0.7 eV under the highest, and with nitrogen can put it further. Its conduction edge passes over up to as many empty levels that are spread over fewer than ten atoms.", "run_times": ["r²SCAN and HSE06 on the channel's crystal (8 atoms): 8 s on 16 vCPUs (Intel Xeon).", "melt, quench and vibrations of the glass with PET-MAD, 6 runs (104 atoms): 1,534 to 2,556 s each on 4 vCPUs (AMD EPYC).", "r²SCAN relaxation of the glass in the DFT code, 6 runs (104 atoms): 89 to 651 s each on 16 vCPUs (AMD EPYC, Intel Xeon).", "levels of the glass in the DFT code, once with HSE06 and twice with dielectric-dependent PBE0, 6 runs (104 atoms): 507 to 1,567 s each on 16 vCPUs (AMD EPYC, Intel Xeon).", "melt and quench of the insulator on the channel with PET-MAD, 10 runs (284 atoms): 724 to 2,176 s each on 16 vCPUs (AMD EPYC, Intel Xeon).", "r²SCAN relaxation of the stack in the DFT code, 10 runs (380 atoms): 258 to 568 s each on 16 vCPUs (AMD EPYC, Intel Xeon)."]}